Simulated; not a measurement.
{"formula": "K2SrCu2Cl6", "space_group": "C2/m", "property": "spin–orbit splittings at the band edges", "method": {"name": "r²SCAN with spin–orbit coupling", "program": "dft", "known_error": "In our tests on 11 semiconductors with no atom heavier than tellurium, r²SCAN's split-off energies were typically 5% under the measured ones (in Carrier and Wei, arXiv:cond-mat/0403409), while its gaps are usually too narrow, and its spin splittings have had only one test against measurement (Sakano et al., arXiv:1205.3005)."}, "notes": ["The bands, and so the gap, were made self-consistent with spin–orbit coupling, with no atom moved.", "The crystal has an inversion, which with time reversal keeps every level twofold, so no band's spins are split.", "Coordinates of k are in the reciprocal axes of the conventional cell.", "The remaining notes are on the crystal's structure and ground state.", "r²SCAN binds monovalent Cu in halides too weakly against divalent Cu and the metal, by 0.3 to 0.5 eV for each Cu atom in our tests against measurement. So it makes the real CuCl, CuBr and CuI unstable, and halides with less Cu too stable.", "r²SCAN+rVV10 puts Cu's and Ag's filled d levels too high, so such a compound's gap is typically 1 to 2 eV too narrow, and can close."], "values": {"r²SCAN_gap_without_the_coupling_eV": 2.73, "r²SCAN_gap_with_the_coupling_eV": 2.71, "valence_top_at": "zone-boundary point k = (0, 0, 0.5)", "conduction_bottom_at": "Γ", "valence_spin_splitting_meV": 0, "valence_spin_splitting_coefficient_α_eV_Å": 0, "conduction_spin_splitting_meV": 0, "conduction_spin_splitting_coefficient_α_eV_Å": 0}, "structure": {"cell": {"a": 12.623, "b": 7.366, "c": 7.482, "beta": 119.84}, "sites": [["K", "4i", 0.2323, 0, 0.6958], ["Sr", "2a", 0, 0, 0], ["Cu", "4i", 0.4553, 0, 0.2998], ["Cl", "4i", 0.2533, 0, 0.1264], ["Cl", "8j", 0.0669, 0.2535, 0.3277]], "relaxed_in": "r²SCAN+rVV10", "starting_structure": "a calculated one from the Alexandria database"}, "ground_state": {"method": "r²SCAN+rVV10", "program": "dft", "energy_above_hull_meV_per_atom": 74, "magnetic_order": "none"}, "notes_on_the_results": {"notes": ["Without the coupling, neither edge is a threefold level that lies clear of the other bands, so no split-off energy is given."]}, "run_times": {"this_property": ["r²SCAN single point, 2 runs (11 atoms): 10 s (30 k-points) and 19 s (5×5×5 k-mesh) on 4 vCPUs (Intel Xeon).", "r²SCAN single point with band energies (11 atoms, 30 k-points, bands at 85 k-points): 12 s on 16 vCPUs (Intel Xeon).", "r²SCAN single point with band energies (11 atoms, 30 k-points, bands at 21 k-points): 21 s on 4 vCPUs (Intel Xeon).", "r²SCAN+SOC single point with band energies (11 atoms, 30 k-points, with a search for the band edges over many further k-points): 20 s on 16 vCPUs (Intel Xeon).", "Together these used 12 vCPU-minutes."]}}